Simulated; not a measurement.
{"formula": "Cs3TlTh2Te6", "space_group": "C2/m", "property": "band gap", "method": {"name": "HSE06, without phonons or spin–orbit coupling, but for the values that name the coupling", "program": "dft", "known_error": "In our tests on 150 semiconductors to which it gave 1 to 4 eV, HSE06 missed the measured gap by 0.3 eV on average, and was up to about 1 eV too narrow in ionic ones."}, "notes": ["HSE06's band edges were sought on its k-mesh, at points where the ground state's bands lie at or near their edges, and where its own levels pointed to a narrower gap. So a place that symmetry doesn't fix is usually taken from those bands, and is only rough.", "The change that spin–orbit coupling makes to the gap is from HSE06 made self-consistent with it.", "In our tests on 16 gaps under 4 eV, HSE06 with the coupling was 0.2 eV narrower than measured on average, and it can be 1 eV narrower in an ionic crystal.", "Coordinates of k are in the reciprocal axes of the conventional cell."], "structure": {"cell": {"a": 22.143, "b": 4.676, "c": 10.467, "beta": 108.08}, "sites": [["Cs", "2a", 0, 0, 0], ["Cs", "4i", 0.3467, 0, 0.6674], ["Tl", "2c", 0, 0, 0.5], ["Th", "4i", 0.3342, 0, 0.1695], ["Te", "4i", 0.17, 0, 0.6328], ["Te", "4i", 0.1797, 0, 0.0502], ["Te", "4i", 0.4751, 0, 0.2517]], "relaxed_in": "r²SCAN+rVV10", "starting_structure": "a calculated one from the Alexandria database"}, "values": {"band_gap_eV": 1.35, "gap_type": "indirect", "valence_top_at": "zone-boundary point k = (0, 0, 0.5)", "conduction_bottom_at": "zone-boundary point k = (1, 0, 0)", "least_direct_gap_eV": 1.57, "least_direct_gap_at": "near k = (0.57, 0, 0.25)", "band_gap_with_spin_orbit_eV": 1.24, "least_direct_gap_with_spin_orbit_eV": 1.46}, "ground_state": {"method": "r²SCAN+rVV10", "program": "dft", "energy_above_hull_meV_per_atom": 9, "band_gap_eV": 1.1, "band_gap_with_spin_orbit_eV": 1.0, "magnetic_order": "none"}, "run_times": {"this_property": ["HSE06 single point with band energies (12 atoms, 36 k-points, bands at 5 k-points): 61 s on 32 vCPUs (Intel Xeon).", "HSE06 single point with band energies (12 atoms, 10 k-points, bands at 2 k-points): 20 s on 16 vCPUs (Intel Xeon).", "HSE06+SOC single point with band energies (12 atoms, 10 k-points, bands at 2 k-points): 2.1 min on 32 vCPUs (Intel Xeon).", "Together these used 1.8 vCPU-hours."]}}